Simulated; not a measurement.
{"formula": "Sr2MgAu3Sb4", "space_group": "P-4m2", "property": "optical response and colour of a metal", "method": {"name": "r²SCAN+rVV10", "program": "dft", "known_error": "In our tests on 21 metals, its reflectance near 633 nm missed the measured one by 4 percentage points in the median, but by 19 to 28 in copper, TiN and AuAl₂, and in an earlier test by 38 in VN."}, "notes": ["The spectrum is that of independent particles, without local fields or spin–orbit coupling. The free electrons' damping isn't calculated, but taken as 0.1 eV. The transitions between bands are smeared by 0.1 eV, and their lifetimes, which would smooth peaks and dips, are left out.", "A reflectance is a flat surface's at normal incidence, and the colour is that of its mirror reflection in daylight. They and ε are means over polarisations. The film is free-standing and has that mean ε, and the sunlight is AM1.5G. The sphere is far smaller than the wavelength, and a value for a range is a mean over photon energy.", "r²SCAN+rVV10 puts the filled d bands of Au too high, so any transitions from them begin too low, in a true metal by some tenths of an eV.", "The lowest plasmon is taken as the first energy at which ε₁ rises through zero with an ε₂ under 2, or under 5 if that zero is sharp. The strongest peak of energy loss can lie far higher. Over 8 eV ε₁ often grazes zero, so the plasmon can be many eV wide, and another zero could have counted. Its energy hasn't been tested against measurement."], "values": {"unscreened_plasma_energy_of_free_electrons_eV": 4.12, "least_unscreened_plasma_energy_over_polarisations_eV": 0.88, "polarisation_of_plasmon_and_onset": "across c", "lowest_plasmon_eV": 12.18, "interband_onset_eV": null, "reflectance_percent": {"450 nm": 45, "550 nm": 44, "633 nm": 43, "650 nm": 42}, "permittivity_at_633_nm": {"ε1": 10, "ε2": 15}, "interband_ε2": {"0.5 eV": 20, "0.75 eV": 9.2, "1 eV": 7.6, "1.25 eV": 7.1, "1.5 eV": 9.0, "2 eV": 15, "3 eV": 17, "5 eV": 6.4}, "colour_CIELAB": {"L*": 72, "a*": 0, "b*": -1, "C*": 1}, "sunlight_absorbed_by_an_opaque_piece_percent": 51, "daylight_through_a_10_nm_film_percent": 27, "width_of_hyperbolic_range_eV": 0.78, "absorption_of_a_small_sphere_in_water_um2_per_um3": {"400 to 700 nm": 12, "700 to 1350 nm": 8.3}, "mean_interband_ε2_from_800_to_2500_nm": 9.1}, "structure": {"cell": {"a": 4.708, "c": 11.729}, "sites": [["Sr", "2g", 0, 0.5, 0.2591], ["Mg", "1a", 0, 0, 0], ["Au", "1b", 0.5, 0.5, 0], ["Au", "2g", 0, 0.5, 0.6362], ["Sb", "1c", 0.5, 0.5, 0.5], ["Sb", "1d", 0, 0, 0.5], ["Sb", "2g", 0, 0.5, 0.8625]], "relaxed_in": "r²SCAN+rVV10", "starting_structure": "a calculated one from the Alexandria database"}, "ground_state": {"method": "r²SCAN+rVV10", "program": "dft", "energy_above_hull_meV_per_atom": 115, "magnetic_order": "none"}, "notes_on_the_results": {"notes": ["The free electrons' plasma energy is 4.12 eV (5.0 across c and 0.9 along c). The plasmon is given for light polarised across c, where the crystal conducts best. That polarisation's ε₁ first rises through zero at 1.37 eV, but with an ε₂ of 7.6 that is too damped to count as a plasmon. The lowest zero that is sharp, or has little loss, is the plasmon at 12.18 eV.", "Up to 8 eV, the mean ε₂ of the transitions between bands has a local peak of 17 at 3.0 eV. For light polarised across c, the ε₂ of the transitions between bands is already over 1 at 0.3 eV, the lowest energy that is looked at, so no onset is given. A clear window, in which it stays under 1 just above the plasmon, is looked for only where the plasmon lies under 5 eV.", "At 633 nm, by axis, ε is 5.9 + 11i across c and 19 + 23i along c. Depending on the polarisation, it reflects 39% across c and 51% along c, a contrast of 13 points by the unrounded values.", "Between 0.5 and 5 eV, a small sphere of it in water absorbs with its most prominent peak at 1.30 eV, where its cross-section for each volume is 13 μm² per μm³ and ε is −2.4 + 7.6i for the polarisation that absorbs most. By 5 eV that cross-section has risen further, to 84. The sphere's plasmon needs ε₁ near −3.5 and a small ε₂.", "From 0.3 eV, the lowest energy that is looked at, to 1.08 eV the crystal is hyperbolic: ε₁ is negative for one polarisation and positive for another, and in both larger in size than ε₂. The loss matters least at 0.64 eV, where ε is −55 + 22i across c and 21 + 8.1i along c. Its upper end is set by the negative ε₁, and just beyond it ε is −9.2 + 9.4i across c."]}, "run_times": {"this_property": ["r²SCAN+rVV10 single point with independent-particle optics (10 atoms, 256 k-points, 128-point k-mesh for the optics, 157 bands, k·p interpolation between the k-points): 3.6 min on 4 vCPUs (Intel Xeon)."]}}